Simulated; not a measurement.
{"formula": "BaYCoMnO5", "space_group": "Cm", "property": "phonon spectrum", "method": {"name": "harmonic phonons by finite displacements in r²SCAN+U", "program": "The DFT code for the forces and phonopy 4.13 for the interpolation, with our own scripts for the force constants and sums", "known_error": "In our tests on crystals that r²SCAN makes magnetic metals, the highest optical frequency at Γ, without any longitudinal shift, was typically 4% from the measured one and at worst 19% (12 crystals), but it gave a stable ferromagnet (hcp Co) a large imaginary mode in two programs."}, "notes": ["The force constants are from frozen waves at 8 distinct wavevectors, on a superlattice that is at least 7 Å across.", "Its magnetic state has less symmetry than its space group, as has any distortion that comes with it, which can split modes, and where it makes two kinds of one named point, the softer is listed.", "The electrons are smeared by 0.15 eV, which weakens any anomaly that comes from the Fermi surface.", "The sums over the modes are given whether or not the crystal survives to each temperature, and leave out anharmonicity, thermal expansion, the electrons' part and the spins' part.", "The forces are those of its calculated ferrimagnetic order at 0 K.", "The k-points can move a metal's low modes far: in our tests a denser mesh raised one by half in one metal, and made a large imaginary one real in another.", "An instability that the Fermi surface causes between the calculated wavevectors could be missed, as could a weak one to a uniform strain.", "The Debye temperature is that of a Debye spectrum with the same mean frequency, and can lie far from the usual one, which rests on the sound waves.", "Wavevectors q are in the reciprocal axes of the conventional cell.", "The remaining notes are on the crystal's structure and ground state.", "r²SCAN+U can choose the wrong magnetic order, or give one to a crystal that really has none.", "With a U, an order of the d orbitals can distort a crystal far more than it really does."], "caution": "Some of these results are doubtful; see the notes after them.", "values": {"has_imaginary_modes": false, "highest_frequency_cm-1": 542, "optical_frequencies_at_gamma_cm-1": [93, 94, 107, 131, 142, 145, 177, 184, 217, 224, 243, 245, 283, 330, 335, 338, 358, 365, 446, 513, 518, 527, 534, 540], "frequencies_at_zone_boundary_cm-1": {"q = (0, 0, 1/2)": [56, 58, 68, 70, 93, 127, 140, 142, 144, 165, 179, 186, 243, 245, 251, 328, 336, 339, 339, 357, 363, 437, 514, 518, 528, 534, 541], "q = (1/2, 1/2, 0)": [72, 83, 100, 122, 132, 137, 167, 190, 195, 205, 228, 248, 254, 267, 286, 317, 321, 327, 356, 378, 389, 408, 415, 473, 494, 513, 525], "q = (1, 0, 0)": [72, 93, 108, 109, 124, 152, 158, 159, 174, 213, 214, 220, 241, 245, 291, 301, 310, 344, 346, 356, 369, 375, 409, 426, 484, 512, 532], "q = (1/2, 1/2, 1/2)": [75, 83, 97, 108, 135, 137, 172, 185, 198, 205, 211, 227, 268, 277, 286, 324, 330, 342, 354, 368, 384, 407, 423, 466, 496, 515, 525], "q = (1, 0, 1/2)": [83, 94, 96, 98, 108, 151, 154, 157, 174, 179, 184, 212, 286, 292, 299, 300, 311, 330, 333, 357, 369, 375, 410, 435, 479, 506, 537]}, "dispersion_cm-1": null, "density_of_states": {"bin_width_cm-1": 40, "percent_of_modes": [1, 6, 10, 10, 10, 9, 9, 7, 9, 8, 6, 4, 8, 4]}, "mean_frequency_cm-1": 276, "mean_frequency_by_element_cm-1": {"Ba": 98, "Y": 164, "Co": 225, "Mn": 267, "O": 346}, "debye_temperature_of_the_mean_frequency_K": 530, "widest_gap_cm-1": 0, "zero_point_energy_meV_per_atom": 51.4, "vibrational_free_energy_meV_per_atom": {"50 K": 51, "100 K": 49, "200 K": 37, "298 K": 17, "600 K": -85, "1000 K": -278}, "vibrational_entropy_J_per_K_mol_atoms": {"50 K": 1.8, "100 K": 6.4, "200 K": 16.1, "298 K": 23.9, "600 K": 39.8, "1000 K": 52.2}, "isochoric_heat_capacity_J_per_K_mol_atoms": {"50 K": 3.9, "100 K": 10.0, "200 K": 17.8, "298 K": 21.1, "600 K": 23.9, "1000 K": 24.5}, "isochoric_specific_heat_at_298_K_J_per_g_K": 0.451, "mean_on_site_force_constant_N_per_m": {"Ba": 93, "Y": 160, "Co": 212, "Mn": 271, "O": 127}, "rms_displacement_along_one_axis_at_298_K_Å": null, "rms_displacement_along_one_axis_at_0_K_Å": null, "rms_displacement_by_axis_at_298_K_Å": null}, "structure": {"cell": {"a": 5.522, "b": 5.503, "c": 7.591, "beta": 90.04}, "sites": [["Ba", "2a", 0, 0, 0], ["Y", "2a", 0.004, 0, 0.5176], ["Co", "2a", 0.5017, 0, 0.7463], ["Mn", "2a", 0.5031, 0, 0.2763], ["O", "2a", 0.5051, 0, 0.0122], ["O", "4b", 0.2533, 0.25, 0.3235], ["O", "4b", 0.2548, 0.2496, 0.6945]], "relaxed_in": "r²SCAN+U (U = 2.3 eV on Co and 1.7 eV on Mn)", "starting_structure": "a calculated one from the Materials Project"}, "ground_state": {"method": "r²SCAN+U", "program": "dft", "energy_above_hull_meV_per_atom": 39, "magnetic_order": "ferrimagnetic"}, "notes_on_the_results": {"notes": ["No mode is imaginary at the wavevectors that were calculated. Between them the interpolation dips to 18i cm⁻¹ in a few modes, which is probably its own error. Calculated directly at q = (2/5, 0, −2/5), where it gave 13i, the lowest mode is 70 cm⁻¹.", "The zone's boundary is listed only where a wave doubles the cell. The softest mode there has 75% of its kinetic energy on Ba and 11% on O, and moves the atoms mostly along b. Ba moves furthest.", "The spectrum has no gap wider than 6 cm⁻¹.", "The displacements are unsettled and may be far off, and the sums at 50 to 200 K are less sure than the rest, since they rest on the longest waves, which the interpolation makes too soft.", "It's calculated as a metal, without LO–TO splitting, so if the real crystal has a gap, the top of each band of modes may be too low.", "Its d or f orbitals are ordered, and how its modes split depends on which of their states the search found.", "The remaining notes are on the crystal's structure and ground state.", "The crystal's structure is within 0.1 Å of space group P4mm.", "The crystal's relaxation began in space group Pm with 18 atoms in the primitive cell, and ended within 0.03 Å of the higher symmetry of space group Cm.", "Another structure of this formula, one from the Materials Project in space group P4/nmm, lies 30 meV per atom below the crystal.", "The crystal comes out as a metal with its U, which suits insulators: a U favours moments, and an order of charges or orbitals that would open a gap can be missed.", "r²SCAN+U can leave a compound of trivalent Mn without a gap, and in another magnetic order, where the real one is an insulating antiferromagnet."]}, "run_times": {"this_property": ["r²SCAN+U single point, 245 runs (spin-polarised): from 50 s (18 atoms, 256 k-points) to 13 min (36 atoms, 128 k-points) on 16 vCPUs, summing to 18 h.", "r²SCAN+U single point, 27 runs (90 atoms, 60 k-points, spin-polarised): 5.5 to 24 min each on 32 vCPUs, summing to 6.0 h.", "phonopy, phonon spectrum and thermal properties from given force constants (9 atoms): 2 s on 4 vCPUs (Intel Xeon).", "phonopy, phonon density of states from given force constants (9 atoms): 2 s on 4 vCPUs (Intel Xeon).", "phonopy, phonon dispersion from given force constants (9 atoms): 2 s on 4 vCPUs (Intel Xeon).", "Together these used 475 vCPU-hours."]}}